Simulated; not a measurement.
{"formula": "BiInO2", "space_group": "P6_3/mmc", "property": "vacancy", "of": {"defect": "Bi vacancy", "charge": 0}, "method": {"name": "r²SCAN supercell, relaxed in a fixed cell", "program": "dft", "known_error": "In 25 pure metals the vacancy's energy was 0.3 eV from the measured one on average and up to 1.1 eV off; no alloy or metallic compound was checked, and of magnetic compounds only two oxides, whose O vacancies were 0.3 and 0.9 eV too high."}, "notes": ["It is in a supercell of 72 atoms that repeats every 10.0 Å.", "Its cell was run without spin, so no moment was looked for.", "The values leave out spin–orbit coupling."], "caution": "Some of these results are doubtful; see the notes after them.", "structure": {"cell": {"a": 3.347, "c": 13.818}, "sites": [["Bi", "2c", "1/3", "2/3", 0.25], ["In", "2a", 0, 0, 0], ["O", "4f", "1/3", "2/3", 0.0779]], "relaxed_in": "r²SCAN", "starting_structure": "a calculated one from the Alexandria database"}, "values": {"formation_energy_with_its_atom_put_in_its_element_eV": 0.41, "the_same_with_no_atom_moved_eV": 0.7, "element_as": "rhombohedral Bi (space group R-3m)", "change_of_net_moment_muB": null}, "ground_state": {"method": "r²SCAN", "program": "dft", "energy_above_hull_meV_per_atom": 67, "magnetic_order": "none"}, "notes_on_the_results": {"notes": ["Relaxing moves the nearest atoms: 2 O by 0.07 Å outwards.", "A learned potential (PET-OMat) gave DFT its first guess, and found no other low minimum by pushing the atoms around this vacancy.", "The crystal lies above a mixture that has elemental Bi, so Bi's chemical potential in it may be above the element's, which would raise the energy by as much.", "The remaining notes are on the crystal's structure and ground state.", "Spin–orbit coupling takes the ground state's density of states at the Fermi level from 0.13 to 0.16 per eV per atom."]}, "run_times": {"this_property": ["The learned potential PET-OMat, relaxations of a supercell with a vacancy (71 atoms, 1 defect position): 48 s on 16 vCPUs (AMD EPYC).", "r²SCAN relaxation in a fixed cell, 2 runs (18 k-points, 5 steps): 41 s (71 atoms) and 72 s (72 atoms) on 16 vCPUs.", "r²SCAN single point, 2 runs (8 atoms): 6 s (162 k-points) and 18 s (1,620 k-points) on 4 vCPUs (Intel Xeon 6975P-C).", "r²SCAN single point, 2 runs (71 atoms): 43 s (18 k-points) and 2.0 min (180 k-points) on 16 vCPUs.", "Together these used 88 vCPU-minutes.", "Its runs, timed or not, include those on the perfect crystal, but not any shared ones behind its element's energy."]}}